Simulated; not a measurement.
{"formula": "AgZn2GaTe4", "space_group": "I-42m", "property": "second-order optical susceptibility", "method": {"name": "r²SCAN perturbation theory to third order, for the electrons at low frequency with the ions held, on the structure from r²SCAN+rVV10", "program": "The DFT code, with our own scripts for the figures over directions", "known_error": "In our tests on CdTe, ZnGeP₂, GaAs and ZnO, whose gaps in r²SCAN are under 1.5 eV, the largest entries were 1.2, 1.2, 1.35 and 3.2 times those measured with infrared light (ZnO's by Zu et al., arXiv:2304.14532), and a smaller entry was far rougher."}, "notes": ["The response has local fields but no excitons, and keeps r²SCAN's own gap, which is about 1.3 eV on its k-mesh, though a mesh can miss the band edges.", "d is half of χ⁽²⁾, in Voigt's notation with x, y and z along a, b and c. Symmetry, and Kleinman's at low frequency, gives the entries that aren't listed, and all change sign in the inverted crystal.", "A powder's d is Kurtz and Perry's root mean square over orientations, which ignores phase matching. The largest d is a size, without its sign.", "A direction in square brackets is a lattice vector's.", "The values leave out spin–orbit coupling.", "The remaining notes are on the crystal's structure and ground state.", "r²SCAN+rVV10 puts Cu's and Ag's filled d levels too high, so such a compound's gap is typically 0.6 to 1.1 eV too narrow, and can close.", "With spin–orbit coupling a gap in r²SCAN+rVV10 is usually too narrow, so it needn't be nearer the real one than the gap without."], "values": {"powder_d_pm_per_V": 81.4, "largest_d_with_pump_and_harmonic_polarised_alike_pm_per_V": 111, "light_polarised_for_that_d": "along [221]", "d_pm_per_V": {"d14": -96.3}, "refractive_indices_for_light_polarised": {"across c": 2.963, "along c": 2.964}, "miller_ratio_pm_per_V": 0.173}, "structure": {"cell": {"a": 6.201, "c": 12.104}, "sites": [["Ag", "2a", 0, 0, 0], ["Zn", "4d", 0, 0.5, 0.25], ["Ga", "2b", 0, 0, 0.5], ["Te", "8i", 0.2411, 0.2411, 0.3717]], "relaxed_in": "r²SCAN+rVV10", "starting_structure": "a guess, made by putting other elements into a structure that a learned potential had relaxed, and scaling its cell"}, "ground_state": {"method": "r²SCAN+rVV10", "program": "dft", "energy_above_hull_meV_per_atom": 5, "magnetic_order": "none"}, "notes_on_the_results": {"notes": ["Miller's ratio is the powder's d over the cube of the mean linear susceptibility. The run bounds its own numerical error at 0.01 pm/V in an entry of d."]}, "run_times": {"this_property": ["r²SCAN DFPT Raman tensors and χ⁽²⁾ with their ground state (8 atoms, 4×4×4 k-mesh, 9×9×9 k-mesh for the density and further k-points of its own for the field's response): 8.2 min on 16 vCPUs (AMD EPYC)."]}}